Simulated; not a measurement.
{"formula": "MgSnP2", "space_group": "I-42d", "property": "point defect", "of": {"defect": "Mg on Sn's site"}, "method": {"name": "DD-RSH-CAM supercell at one k-point, with the atoms held where r²SCAN left them after a search in PBEsol, and corrected for its size", "program": "VASP 6.6.1, with our DFT code for the band gap and the permittivities, and pydefect 0.10.1 for the correction", "known_error": "This sort of defect wasn't checked systematically, but donors' levels deeper than 0.1 eV were 0.4 eV from measured ones on average, and anion vacancies' 0.2 eV."}, "notes": ["Charges from +2 to −2 were calculated, in a supercell of 48 atoms whose images lie 11.0 Å apart. There, at one mean-value k-point, away from Γ, VASP relaxed 16 defect structures with PBEsol, and then, with r²SCAN, the best at each charge that the defect held. A relaxation stops, often at its first step in the second functional, once it is predicted to gain under 4 meV more in the first or 8 meV in the second, and that gain is counted. One that runs out of steps may have up to 50 meV left. The size correction (after Kumagai and Oba) uses a static permittivity of 10.4 to 11.1 by axis.", "VASP then ran DD-RSH-CAM on four of the defect's structures and on the perfect cell, with the atoms held. Those are the states that were stable in r²SCAN or might become so, and the hybrid hasn't tested any other charge. The valence-band top is the perfect cell's highest level, moved by r²SCAN's step from its k-point to the true top, and the gap of 2.2 eV is DD-RSH-CAM's by our DFT code. These values leave out spin–orbit coupling, which hardly changes the ground state's gap. DD-RSH-CAM's share of exact exchange falls from 100% at short range to 12% at long range, which is the inverse of the crystal's electronic permittivity, and is half way between at 0.4 Å.", "This Mg has no valence electron left to give once the defect's charge is −2, so at 0 the further holes are on the host's atoms. Only the nearest neighbours are listed, so longer bonds may be left out.", "The remaining notes are on the crystal's structure and ground state.", "The gap in r²SCAN is typically 20 to 30% too narrow, by our tests."], "caution": "Some of these results are doubtful; see the notes after them.", "values": {"host_band_gap_eV": 2.25, "stable_charges": [0, -1, -2], "further_charges_may_be_stable": true, "transition_levels": [{"charges": "0/-1", "above_valence_band_eV": null, "below_conduction_band_eV": null}, {"charges": "-1/-2", "above_valence_band_eV": 0.75, "below_conduction_band_eV": 1.5}]}, "structure": {"cell": {"a": 5.901, "c": 11.496}, "sites": [["Mg", "4a", 0, 0, 0], ["Sn", "4b", 0, 0, 0.5], ["P", "8d", 0.2537, 0.25, 0.125]], "relaxed_in": "r²SCAN", "starting_structure": "a calculated one from the Materials Project"}, "ground_state": {"method": "r²SCAN", "program": "our DFT code", "energy_above_hull_meV_per_atom": 0, "magnetic_order": "none"}, "notes_on_the_results": {"notes": ["A carrier that is widely spread in r²SCAN isn't shown to be localised in the hybrid. In so small a cell its exchange with itself and the size correction then make its level too deep, so that isn't settled. In our tests such acceptors came out 0.15 to 0.35 eV deeper than measured.", "As the Fermi level rises through the gap, the defect's charge goes from 0 to −1, then −2. (0/−1) isn't settled, and came out 0.22 eV above the valence-band top and 2.02 eV below the conduction-band bottom. (−1/−2) lies 0.75 eV above the valence-band top and 1.50 eV below the conduction-band bottom. No positive state was found to be stable in the gap.", "Counting from the valence-band top, the study from r²SCAN's energies, in HSE06's gap of 2.1 eV, has (0/−1) not settled; (−1/−2) at 0.73 eV. That puts (−1/−2) 1.37 eV below HSE06's conduction-band bottom. That study's energy at a charge of −1 isn't plain r²SCAN's, whose self-interaction tends to spread a carrier. The trapped hole's energy is taken from its orbital, as calculated in the same structure without that carrier.", "At a charge of −2, it has 4 P at 2.51 Å, where Sn had 4 P at 2.52 Å. At a charge of −1, with one unpaired electron and 44% of the atoms' spin on one P, it has 4 P at 2.48 to 2.71 Å, where Sn had 4 P at 2.52 Å. At a charge of 0, it has 4 P at 2.43 to 2.85 Å, where Sn had 4 P at 2.52 Å, and lies 0.6 Å off the site, and one P atom has moved 1.3 Å off its site, and two P have formed a bond of 2.27 Å.", "With self-interaction taken out, the study in r²SCAN traps a hole 0.73 eV from the valence-band top, at a charge of −1. Methods can differ by half an eV or more on such a carrier, even on one structure.", "At a charge of +1, r²SCAN's own state would be stable. It is left out, since this method can't put a further hole's energy on the same footing as the trapped first one's, so the defect may well turn positive.", "These further numbers aren't settled. Another state at a charge of −1 isn't counted, since a carrier has a wide orbital, which in so small a cell gains too much by exchange with itself. If it is counted, then by DD-RSH-CAM's own states, at 0, −1 and −2, (0/−1) lies 0.16 eV above the valence-band top, and (−1/−2) lies 0.81 eV above the valence-band top. The energy of so spread a hole depends on the cell. At its one k-point, the perfect crystal's highest filled level lies 0.19 eV below the valence-band top, and the hole gains up to 0.21 eV by exchange with itself."]}, "run_times": {"this_property": ["Our DFT code, r²SCAN DFPT permittivity and Born charges with their ground state (8 atoms, 75 k-points, 7×7×7 k-mesh for the density and further k-points of its own for the field's response): 2.2 min on 4 vCPUs (Intel Xeon Platinum 8124M).", "Our DFT code, RPA@r²SCAN dielectric matrix at one q-point with its ground state (8 atoms, 4 k-points, 835 empty bands, 150 eV screening cutoff): 11 s on 16 vCPUs (AMD EPYC).", "Our DFT code, DD-RSH-CAM single point (8 atoms, 75 k-points): 30 s on 16 vCPUs (AMD EPYC).", "Our DFT code, DD-RSH-CAM's screened stand-in single point with band energies (8 atoms, 75 k-points, bands at 3 k-points): 63 s on 16 vCPUs (Intel Xeon).", "Our DFT code, r²SCAN single point (8 atoms, 75 k-points): 9 s on 4 vCPUs (Intel Xeon Platinum 8488C).", "Our DFT code, HSE06 single point with band energies (8 atoms, 75 k-points, bands at 3 k-points): 26 s on 16 vCPUs (AMD EPYC).", "Our DFT code, r²SCAN single point with band energies (8 atoms, 5×5×5 k-mesh, bands at 4 k-points): 4 s on 4 vCPUs (AMD EPYC 9R45).", "Our DFT code, r²SCAN DFPT Γ-point phonons, permittivity and Born charges with their ground state (8 atoms, 75 k-points, 7×7×7 k-mesh for the density and further k-points of its own for the field's response): 73 s on 4 vCPUs (Intel Xeon 6975P-C).", "pydefect, finite-size charge corrections, 22 runs: 2 to 4 s each on 4 vCPUs, summing to 46 s.", "Its runs, timed or not, include those on the perfect crystal, and the semilocal search for the defect's structures."]}}